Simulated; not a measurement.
{"material": "MgCu₂ on AlN(0001)", "family": "contacts to nitride semiconductors", "design": {"semiconductor": "AlN", "face": "(0001)", "contact": "MgCu2"}, "name": "MgCu₂ on AlN(0001)", "semiconductor": "AlN", "semiconductor_face": "(0001)", "contact": "MgCu2", "contact_structure": "relaxed from COD 1524810", "contact_space_group": "Fd-3m", "spin": "none, so any magnetic order is left out", "terminating_element": null, "segregated_element": null, "method": "Periodic cells of alternating semiconductor and contact, each with two interfaces and its own orientation of the contact, which takes the strain. The learned potential PET-MAD chose each cell's endings and arrangement. Our DFT code then relaxed all but the semiconductor's middle in r²SCAN (PAW, 480 eV). A barrier joins r²SCAN's Fermi level to the bulk's HSE06 band edges through the electrostatic potential in that middle, with spin–orbit coupling in the valence edge. It is the named face's, and the interface energy is the mean of that face's and the opposite one's. The interface energy is against the bulk semiconductor and the strained contact, whose strain energy is the learned potential's, at the chemical potentials given, which are in the middle of any range that is left free, and against the pure element for any added atoms. That with no reservoir has each cell at the potentials that favour it least, of those that the two crystals allow. A relaxation has settled once its forces are under 0.12 eV/Å and the next step promises under 0.03 eV, or once they are under 0.35 eV/Å and two steps have gained under 0.03 eV.", "check_against_measurements": {"summary": "This method failed its comparison with measurements on such contacts. Against published electron barriers of 13 contacts on GaN and AlN, it was 1.16 eV off (root mean square), though studies of n-type and p-type layers differ by more than that among themselves. Within one study, the difference between two contacts was 1.00 eV off, which is worse than the 0.42 eV of predicting none. AlGaN₂, BN, most compounds and interface energies are unchecked. That comparison came before the search was made to favour stoichiometric faces, and a rerun of most of its cases was still worse than predicting none. The calculated gaps of GaN and AlN are 3.15 and 5.61 eV, against a measured 3.43 (Liu et al., MRS Proceedings) and 6.02 (Physical Review B 82, 075208, 2010). So these values are this method's, and aren't known to be a real contact's.", "properties": {}}, "notes": ["on this polar face the barrier is rough, as the potential's slope in the semiconductor's middle is followed in a straight line to the face", "every interface is clean and at 0 K; the search lets the outer 3 to 4 Å of each crystal mix, which for a reactive metal can take up most or all of the contact, as that may be only 11 Å thick", "the search is short and can miss the lowest arrangement, and the barriers have no image lowering or band bending", "the k-mesh is shifted to leave out the zone's centre, so states at a band's very edge aren't sampled; a negative barrier means that the Fermi level lies in the band, and its size is rough", "VASP supplied the band edges' small steps from the k-mesh to the true extrema, and the spin–orbit shift", "in choosing the cells, any more or less N than a stoichiometric face has was priced at whichever end of the semiconductor's range of chemical potentials favours it least", "the search could add or remove outer atoms, so the element that meets the contact needn't be the one that usually ends this face"], "electron_barrier_eV": 2.87, "hole_barrier_eV": 2.74, "hse06_band_gap_eV": 5.61, "interface_energy_J_per_m2": 1.76, "interface_energy_with_no_reservoir_J_per_m2": 1.78, "values_are": "means over the cells", "cells_without_a_result": 0, "barrier_standard_error_eV": 0.19, "barrier_standard_error_is": "from the 0.27 eV by which such a contact's cells usually scatter", "chemical_potentials_against_the_elements_eV": {"Al": -1.63, "N": -1.63, "Mg": -0.19, "Cu": -0.1}, "cells": [{"contact_face": "(111)", "contact_strains_percent": [-3.6, -3.6], "area_angstrom2": 58.5, "formula": "Al63Cu47Mg23N63", "electron_barrier_eV": 2.87, "hole_barrier_eV": 2.74, "interface_energy_J_per_m2": 1.76, "rough_electron_barrier_at_the_opposite_face_eV": 2.16, "k_mesh": [4, 4, 1], "largest_force_eV_per_angstrom": 0.119, "relaxation_settled": true, "thickest_mixed_layer_angstrom": 0.0, "contact_atoms": 70, "contact_atoms_over_3.6_angstrom_from_the_semiconductors": 54, "structure_from_the_learned_potential": {"lattice_angstrom": [[-1.553, 8.069, 0.0], [-6.212, -5.38, 0.0], [2.428, 4.668, 38.941]], "species": ["Cu", "Cu", "Cu", "Cu", "Cu", "Cu", "Cu", "Cu", "Cu", "Mg", "Cu", "Mg", "Cu", "Mg", "Mg", "Mg", "N", "N", "N", "N", "N", "N", "N", "Al", "Al", "Al", "Al", "Al", "Al", "Al", "N", "N", "N", "N", "N", "N", "N", "Al", "Al", "Al", "Al", "Al", "Al", "Al", "N", "N", "N", "N", "N", "N", "N", "Al", "Al", "Al", "Al", "Al", "Al", "Al", "N", "N", "N", "N", "N", "N", "N", "Al", "Al", "Al", "Al", "Al", "Al", "Al", "N", "N", "N", "N", "N", "N", "N", "Al", "Al", "Al", "Al", "Al", "Al", "Al", "N", "N", "N", "N", "N", "N", "N", "Al", "Al", "Al", "Al", "Al", "Al", "Al", "N", "N", "N", "N", "N", "N", "N", "Al", "Al", "Al", "Al", "Al", "Al", "Al", "N", "N", "N", "N", "N", "N", "N", "Al", "Al", "Al", "Al", "Al", "Al", "Al", "N", "N", "N", "N", "N", "N", "N", "Al", "Al", "Al", "Al", "Al", "Al", "Al", "Cu", "Cu", "Cu", "Cu", "Cu", "Cu", "Cu", "Cu", "Cu", "Mg", "Mg", "Mg", "Cu", "Cu", "Cu", "Mg", "Mg", "Mg", "Cu", "Cu", "Cu", "Cu", "Cu", "Cu", "Cu", "Cu", "Cu", "Mg", "Mg", "Mg", "Cu", "Cu", "Cu", "Mg", "Mg", "Mg", "Cu", "Cu", "Cu", "Cu", "Cu", "Cu", "Cu", "Cu", "Cu", "Mg", "Mg", "Mg", "Cu", "Cu", "Cu", "Mg", "Mg", "Mg"], "cartesian_positions_angstrom": [[-2.706, 4.812, -14.219], [-1.897, 0.718, -14.143], [-4.277, 0.24, -14.134], [-2.698, -1.544, -14.092], [-1.169, 3.008, -14.115], [-6.593, -0.142, -14.001], [-5.0, 4.304, -13.969], [-5.822, -4.138, -13.987], [-5.859, 2.078, -13.978], [-1.986, 6.607, -12.188], [-2.838, -0.18, -12.137], [-5.07, -1.925, -12.444], [-1.198, 1.774, -12.08], [-3.083, 3.698, -11.896], [-4.999, 0.976, -11.77], [-6.259, 3.532, -11.691], [-4.686, 2.702, -10.397], [-3.044, 5.366, -10.394], [-4.689, -2.737, -10.382], [-7.735, 2.664, -10.34], [-6.147, 0.038, -10.276], [-1.614, 2.712, -10.32], [-3.148, -0.001, -10.226], [-1.562, -0.904, -9.692], [-4.632, 4.547, -9.692], [-1.487, 4.514, -9.696], [-6.27, -3.575, -9.672], [-3.116, 1.791, -9.648], [-4.666, -0.952, -9.643], [-6.238, 1.779, -9.559], [-4.654, 4.488, -7.815], [-1.548, -0.901, -7.802], [-1.542, 4.486, -7.802], [-6.223, -3.59, -7.795], [-3.12, 1.8, -7.777], [-4.66, -0.923, -7.768], [-6.209, 1.803, -7.725], [-3.094, 5.38, -7.181], [-3.108, -0.008, -7.178], [-1.559, 2.698, -7.172], [-4.662, -2.704, -7.164], [-4.653, 2.704, -7.15], [-0.016, 0.004, -7.155], [-6.207, -0.013, -7.155], [-4.659, -2.699, -5.281], [-6.211, -0.004, -5.274], [-3.105, -0.002, -5.287], [-4.657, 2.695, -5.273], [-0.006, 0.001, -5.275], [-1.553, 2.69, -5.286], [-3.107, 5.378, -5.291], [-6.215, -3.587, -4.669], [-1.555, 4.482, -4.672], [-4.657, -0.901, -4.674], [-6.213, 1.793, -4.673], [-1.556, -0.899, -4.672], [-3.105, 1.791, -4.673], [-4.656, 4.484, -4.668], [-6.212, -3.586, -2.781], [-1.553, 4.483, -2.781], [-4.659, -0.897, -2.781], [-6.212, 1.793, -2.781], [-1.553, -0.897, -2.781], [-3.106, 1.793, -2.781], [-4.659, 4.483, -2.781], [-4.659, -2.69, -2.193], [-6.212, 0.0, -2.193], [-3.106, 0.0, -2.193], [-4.659, 2.69, -2.193], [0.0, 0.0, -2.193], [-1.553, 2.69, -2.193], [-3.106, 5.38, -2.193], [-4.659, -2.69, -0.294], [-6.212, 0.0, -0.294], [-3.106, 0.0, -0.294], [-4.659, 2.69, -0.294], [0.0, 0.0, -0.294], [-1.553, 2.69, -0.294], [-3.106, 5.38, -0.294], [-6.212, -3.586, 0.294], [-1.553, 4.483, 0.294], [-4.659, -0.897, 0.294], [-6.212, 1.793, 0.294], [-1.553, -0.897, 0.294], [-3.106, 1.793, 0.294], [-4.659, 4.483, 0.294], [-6.212, -3.586, 2.193], [-1.553, 4.483, 2.193], [-4.659, -0.897, 2.193], [-6.212, 1.793, 2.193], [-1.553, -0.897, 2.193], [-3.106, 1.793, 2.193], [-4.659, 4.483, 2.193], [-4.659, -2.69, 2.781], [-6.212, 0.0, 2.781], [-3.106, 0.0, 2.781], [-4.659, 2.69, 2.781], [0.0, 0.0, 2.781], [-1.553, 2.69, 2.781], [-3.106, 5.38, 2.781], [-4.66, -2.691, 4.689], [-6.215, 0.0, 4.69], [-3.104, -0.001, 4.69], [-4.658, 2.693, 4.69], [-0.001, 0.002, 4.69], [-1.551, 2.691, 4.689], [-3.106, 5.381, 4.687], [-6.212, -3.586, 5.269], [-1.558, 4.483, 5.265], [-4.66, -0.898, 5.257], [-6.213, 1.796, 5.257], [-1.55, -0.899, 5.266], [-3.103, 1.794, 5.258], [-4.657, 4.488, 5.266], [-3.101, 1.793, 7.17], [-6.212, 1.8, 7.17], [-4.662, -0.898, 7.168], [-1.548, -0.9, 7.184], [-4.656, 4.491, 7.184], [-1.559, 4.484, 7.183], [-6.211, -3.584, 7.194], [-3.108, -0.002, 7.72], [-4.654, 2.692, 7.72], [-6.213, 0.006, 7.718], [-1.552, 8.068, 7.747], [-4.656, -2.685, 7.746], [-1.556, 2.694, 7.746], [-3.106, 5.382, 7.767], [-3.12, -0.01, 9.64], [-4.644, 2.686, 9.641], [-6.215, 0.017, 9.636], [-7.757, 2.681, 9.691], [-1.567, 2.691, 9.689], [-4.654, -2.676, 9.688], [-3.107, 5.381, 9.713], [-4.675, -0.883, 10.251], [-6.195, 1.799, 10.247], [-3.11, 1.776, 10.25], [-6.213, -3.584, 10.268], [-1.571, -0.873, 10.289], [-4.671, 4.46, 10.291], [-1.526, 4.489, 10.29], [-3.366, 0.407, 12.428], [-5.745, 0.055, 12.416], [-4.862, 2.293, 12.415], [-1.044, 0.889, 12.509], [-4.885, -4.006, 12.512], [-6.488, -2.197, 12.505], [-1.813, -1.323, 12.75], [-4.138, 4.503, 12.748], [-1.808, 4.956, 12.746], [-4.191, -1.752, 13.93], [-7.202, 1.849, 13.922], [-2.579, 2.656, 13.919], [-4.662, 0.919, 14.506], [-6.211, -3.565, 14.557], [-3.102, 5.4, 14.731], [-2.065, 0.005, 15.163], [-5.161, 3.616, 15.161], [-6.744, -0.871, 15.16], [-4.405, -0.424, 16.61], [-5.946, -4.907, 16.633], [-2.845, 4.052, 16.726], [-5.95, 1.372, 16.616], [-1.295, 2.258, 16.629], [-2.85, -2.217, 16.721], [-3.621, 1.811, 16.61], [-5.178, -2.662, 16.63], [-2.066, 6.302, 16.728], [-2.071, 0.023, 18.189], [-5.177, 3.608, 18.182], [-6.727, -0.874, 18.18], [-7.234, 1.838, 18.72], [-2.585, 2.677, 18.711], [-4.158, -1.755, 18.711], [-4.658, 0.919, 19.242], [-6.212, -3.565, 19.245], [-3.104, 5.402, 19.267], [-6.99, 0.475, 20.75], [-2.33, 1.363, 20.794], [-3.878, -3.109, 20.758], [-0.774, -0.424, 20.805], [-3.878, 3.158, 20.748], [-5.436, -1.319, 20.751], [-6.21, 2.717, 20.772], [-1.552, 3.606, 20.75], [-3.106, -0.87, 20.78], [-4.683, 0.924, 22.293], [-6.212, -3.57, 22.282], [-3.101, 5.412, 22.302], [-2.096, 0.022, 22.877], [-5.143, 3.62, 22.791], [-6.736, -0.873, 22.783], [-7.281, 1.808, 23.518], [-2.594, 2.698, 23.382], [-4.138, -1.748, 23.416]]}, "structure_relaxed_in_r2scan": {"lattice_angstrom": [[-1.553, 8.069, 0.0], [-6.212, -5.38, 0.0], [2.468, 4.611, 39.025]], "species": ["Cu", "Cu", "Cu", "Cu", "Cu", "Cu", "Cu", "Cu", "Cu", "Mg", "Cu", "Mg", "Cu", "Mg", "Mg", "Mg", "N", "N", "N", "N", "N", "N", "N", "Al", "Al", "Al", "Al", "Al", "Al", "Al", "N", "N", "N", "N", "N", "N", "N", "Al", "Al", "Al", "Al", "Al", "Al", "Al", "N", "N", "N", "N", "N", "N", "N", "Al", "Al", "Al", "Al", "Al", "Al", "Al", "N", "N", "N", "N", "N", "N", "N", "Al", "Al", "Al", "Al", "Al", "Al", "Al", "N", "N", "N", "N", "N", "N", "N", "Al", "Al", "Al", "Al", "Al", "Al", "Al", "N", "N", "N", "N", "N", "N", "N", "Al", "Al", "Al", "Al", "Al", "Al", "Al", "N", "N", "N", "N", "N", "N", "N", "Al", "Al", "Al", "Al", "Al", "Al", "Al", "N", "N", "N", "N", "N", "N", "N", "Al", "Al", "Al", "Al", "Al", "Al", "Al", "N", "N", "N", "N", "N", "N", "N", "Al", "Al", "Al", "Al", "Al", "Al", "Al", "Cu", "Cu", "Cu", "Cu", "Cu", "Cu", "Cu", "Cu", "Cu", "Mg", "Mg", "Mg", "Cu", "Cu", "Cu", "Mg", "Mg", "Mg", "Cu", "Cu", "Cu", "Cu", "Cu", "Cu", "Cu", "Cu", "Cu", "Mg", "Mg", "Mg", "Cu", "Cu", "Cu", "Mg", "Mg", "Mg", "Cu", "Cu", "Cu", "Cu", "Cu", "Cu", "Cu", "Cu", "Cu", "Mg", "Mg", "Mg", "Cu", "Cu", "Cu", "Mg", "Mg", "Mg"], "cartesian_positions_angstrom": [[-2.729, 4.854, -14.258], [-1.926, 0.766, -14.158], [-4.299, 0.284, -14.155], [-2.722, -1.498, -14.108], [-1.185, 3.046, -14.159], [-6.615, -0.103, -14.022], [-5.021, 4.339, -14.01], [-5.845, -4.105, -14.001], [-5.891, 2.119, -14.018], [-2.031, 6.806, -12.406], [-2.883, -0.127, -12.135], [-5.042, -1.921, -12.527], [-1.234, 1.86, -12.108], [-3.103, 3.795, -11.94], [-5.116, 0.957, -11.82], [-6.271, 3.555, -11.699], [-4.699, 2.704, -10.372], [-3.056, 5.349, -10.328], [-4.692, -2.729, -10.345], [-7.728, 2.678, -10.293], [-6.141, 0.041, -10.21], [-1.611, 2.712, -10.291], [-3.127, -0.0, -10.194], [-1.544, -0.913, -9.717], [-4.641, 4.538, -9.681], [-1.489, 4.516, -9.7], [-6.273, -3.571, -9.675], [-3.128, 1.797, -9.674], [-4.656, -0.945, -9.654], [-6.237, 1.788, -9.56], [-4.656, 4.483, -7.786], [-1.543, -0.903, -7.792], [-1.538, 4.483, -7.778], [-6.224, -3.588, -7.775], [-3.12, 1.799, -7.771], [-4.652, -0.925, -7.752], [-6.204, 1.802, -7.706], [-3.093, 5.379, -7.19], [-3.101, -0.009, -7.194], [-1.561, 2.696, -7.18], [-4.662, -2.705, -7.167], [-4.649, 2.701, -7.152], [-0.014, 0.003, -7.165], [-6.201, -0.015, -7.167], [-4.658, -2.699, -5.272], [-6.209, -0.003, -5.27], [-3.104, -0.002, -5.285], [-4.653, 2.694, -5.264], [-0.005, 0.0, -5.271], [-1.553, 2.689, -5.279], [-3.104, 5.378, -5.285], [-6.214, -3.587, -4.676], [-1.552, 4.482, -4.68], [-4.655, -0.9, -4.682], [-6.212, 1.793, -4.68], [-1.555, -0.899, -4.68], [-3.102, 1.789, -4.679], [-4.654, 4.484, -4.674], [-6.212, -3.586, -2.781], [-1.553, 4.483, -2.781], [-4.659, -0.897, -2.781], [-6.212, 1.793, -2.781], [-1.553, -0.897, -2.781], [-3.106, 1.793, -2.781], [-4.659, 4.483, -2.781], [-4.659, -2.69, -2.193], [-6.212, 0.0, -2.193], [-3.106, 0.0, -2.193], [-4.659, 2.69, -2.193], [0.0, 0.0, -2.193], [-1.553, 2.69, -2.193], [-3.106, 5.38, -2.193], [-4.659, -2.69, -0.294], [-6.212, 0.0, -0.294], [-3.106, 0.0, -0.294], [-4.659, 2.69, -0.294], [0.0, 0.0, -0.294], [-1.553, 2.69, -0.294], [-3.106, 5.38, -0.294], [-6.212, -3.586, 0.294], [-1.553, 4.483, 0.294], [-4.659, -0.897, 0.294], [-6.212, 1.793, 0.294], [-1.553, -0.897, 0.294], [-3.106, 1.793, 0.294], [-4.659, 4.483, 0.294], [-6.212, -3.586, 2.193], [-1.553, 4.483, 2.193], [-4.659, -0.897, 2.193], [-6.212, 1.793, 2.193], [-1.553, -0.897, 2.193], [-3.106, 1.793, 2.193], [-4.659, 4.483, 2.193], [-4.659, -2.69, 2.781], [-6.212, 0.0, 2.781], [-3.106, 0.0, 2.781], [-4.659, 2.69, 2.781], [0.0, 0.0, 2.781], [-1.553, 2.69, 2.781], [-3.106, 5.38, 2.781], [-4.66, -2.692, 4.679], [-6.215, 0.002, 4.679], [-3.105, -0.001, 4.679], [-4.658, 2.693, 4.679], [-0.004, 0.004, 4.679], [-1.55, 2.692, 4.68], [-3.107, 5.38, 4.678], [-6.212, -3.585, 5.278], [-1.558, 4.485, 5.274], [-4.661, -0.899, 5.263], [-6.214, 1.798, 5.262], [-1.552, -0.899, 5.275], [-3.103, 1.794, 5.263], [-4.657, 4.488, 5.275], [-3.1, 1.793, 7.157], [-6.215, 1.804, 7.154], [-4.666, -0.9, 7.156], [-1.552, -0.901, 7.176], [-4.656, 4.492, 7.177], [-1.562, 4.486, 7.175], [-6.213, -3.584, 7.183], [-3.114, -0.002, 7.743], [-4.654, 2.689, 7.742], [-6.213, 0.01, 7.739], [-1.554, 8.068, 7.77], [-4.657, -2.685, 7.775], [-1.558, 2.693, 7.772], [-3.106, 5.382, 7.803], [-3.124, -0.01, 9.627], [-4.643, 2.686, 9.627], [-6.214, 0.024, 9.622], [-7.761, 2.682, 9.678], [-1.566, 2.692, 9.68], [-4.654, -2.677, 9.685], [-3.105, 5.383, 9.729], [-4.68, -0.875, 10.288], [-6.191, 1.802, 10.276], [-3.114, 1.772, 10.285], [-6.214, -3.585, 10.291], [-1.577, -0.858, 10.315], [-4.676, 4.449, 10.319], [-1.509, 4.487, 10.313], [-3.376, 0.421, 12.466], [-5.75, 0.043, 12.471], [-4.884, 2.293, 12.464], [-1.062, 0.893, 12.526], [-4.906, -4.023, 12.53], [-6.486, -2.194, 12.522], [-1.829, -1.315, 12.774], [-4.163, 4.504, 12.779], [-1.816, 4.951, 12.76], [-4.197, -1.745, 13.958], [-7.209, 1.839, 13.956], [-2.593, 2.655, 13.946], [-4.672, 0.918, 14.568], [-6.219, -3.568, 14.583], [-3.112, 5.399, 14.75], [-2.063, 0.004, 15.191], [-5.174, 3.621, 15.188], [-6.751, -0.878, 15.187], [-4.4, -0.427, 16.658], [-5.944, -4.914, 16.652], [-2.844, 4.045, 16.743], [-5.946, 1.365, 16.667], [-1.291, 2.255, 16.66], [-2.848, -2.221, 16.744], [-3.62, 1.806, 16.643], [-5.178, -2.667, 16.662], [-2.061, 6.292, 16.748], [-2.066, 0.016, 18.221], [-5.179, 3.603, 18.214], [-6.725, -0.876, 18.215], [-7.233, 1.835, 18.75], [-2.582, 2.673, 18.736], [-4.154, -1.763, 18.738], [-4.65, 0.914, 19.288], [-6.207, -3.568, 19.281], [-3.097, 5.394, 19.3], [-6.986, 0.466, 20.786], [-2.323, 1.354, 20.823], [-3.869, -3.118, 20.798], [-0.767, -0.432, 20.835], [-3.871, 3.148, 20.783], [-5.428, -1.33, 20.792], [-6.204, 2.709, 20.808], [-1.546, 3.595, 20.788], [-3.099, -0.881, 20.813], [-4.67, 0.912, 22.326], [-6.2, -3.585, 22.319], [-3.085, 5.402, 22.333], [-2.085, 0.011, 22.908], [-5.129, 3.605, 22.83], [-6.726, -0.882, 22.823], [-7.272, 1.793, 23.544], [-2.578, 2.683, 23.404], [-4.13, -1.761, 23.418]]}}, {"contact_face": "(111)", "contact_strains_percent": [-5.3, -5.3], "area_angstrom2": 75.2, "formula": "Al81Cu63Mg30N81", "electron_barrier_eV": 2.86, "hole_barrier_eV": 2.74, "interface_energy_J_per_m2": 1.76, "rough_electron_barrier_at_the_opposite_face_eV": 2.23, "k_mesh": [4, 4, 1], "largest_force_eV_per_angstrom": 0.085, "relaxation_settled": true, "thickest_mixed_layer_angstrom": 0.0, "contact_atoms": 93, "contact_atoms_over_3.6_angstrom_from_the_semiconductors": 72, "structure_from_the_learned_potential": {"lattice_angstrom": [[9.318, 0.0, 0.0], [-4.659, 8.069, 0.0], [1.177, 2.915, 39.128]], "species": ["Cu", "Cu", "Cu", "Cu", "Cu", "Cu", "Cu", "Cu", "Cu", "Cu", "Cu", "Cu", "Mg", "Mg", "Mg", "Cu", "Cu", "Cu", "Mg", "Mg", "Mg", "N", "N", "N", "N", "N", "N", "N", "N", "N", "Al", "Al", "Al", "Al", "Al", "Al", "Al", "Al", "Al", "N", "N", "N", "N", "N", "N", "N", "N", "N", "Al", "Al", "Al", "Al", "Al", "Al", "Al", "Al", "Al", "N", "N", "N", "N", "N", "N", "N", "N", "N", "Al", "Al", "Al", "Al", "Al", "Al", "Al", "Al", "Al", "N", "N", "N", "N", "N", "N", "N", "N", "N", "Al", "Al", "Al", "Al", "Al", "Al", "Al", "Al", "Al", "N", "N", "N", "N", "N", "N", "N", "N", "N", "Al", "Al", "Al", "Al", "Al", "Al", "Al", "Al", "Al", "N", "N", "N", "N", "N", "N", "N", "N", "N", "Al", "Al", "Al", "Al", "Al", "Al", "Al", "Al", "Al", "N", "N", "N", "N", "N", "N", "N", "N", "N", "Al", "Al", "Al", "Al", "Al", "Al", "Al", "Al", "Al", "N", "N", "N", "N", "N", "N", "N", "N", "N", "Al", "Al", "Al", "Al", "Al", "Al", "Al", "Al", "Al", "N", "N", "N", "N", "N", "N", "N", "N", "N", "Al", "Al", "Al", "Al", "Al", "Al", "Al", "Al", "Al", "Cu", "Cu", "Cu", "Cu", "Cu", "Cu", "Cu", "Cu", "Cu", "Cu", "Cu", "Cu", "Mg", "Mg", "Mg", "Mg", "Cu", "Cu", "Cu", "Cu", "Mg", "Mg", "Mg", "Mg", "Cu", "Cu", "Cu", "Cu", "Cu", "Cu", "Cu", "Cu", "Cu", "Cu", "Cu", "Cu", "Mg", "Mg", "Mg", "Mg", "Cu", "Cu", "Cu", "Cu", "Mg", "Mg", "Mg", "Mg", "Cu", "Cu", "Cu", "Cu", "Cu", "Cu", "Cu", "Cu", "Cu", "Cu", "Cu", "Cu", "Mg", "Mg", "Mg", "Mg", "Cu", "Cu", "Cu", "Cu", "Mg", "Mg", "Mg", "Mg"], "cartesian_positions_angstrom": [[5.344, 3.142, -14.238], [-1.592, 7.266, -14.236], [0.703, 3.191, -14.108], [4.254, 5.16, -14.089], [-3.885, 7.198, -14.082], [0.725, 7.214, -14.063], [6.546, 1.161, -14.056], [-0.456, 5.206, -14.044], [-1.622, 3.186, -14.037], [1.891, 1.153, -14.0], [3.062, 3.18, -13.992], [3.086, 7.194, -13.952], [1.943, 5.276, -12.35], [-0.492, 1.068, -12.346], [4.106, 1.216, -12.201], [1.755, 7.957, -12.04], [1.74, 2.584, -12.03], [-0.415, 3.846, -11.972], [-1.47, 6.345, -11.805], [6.2, 3.472, -11.801], [4.628, 6.294, -11.734], [6.184, 5.392, -10.439], [3.096, 5.403, -10.386], [4.631, 8.062, -10.384], [4.709, 2.648, -10.382], [-1.495, 8.041, -10.381], [-1.574, 2.717, -10.327], [-0.038, 5.378, -10.328], [6.215, -0.005, -10.158], [1.564, 2.68, -10.138], [4.593, 4.43, -9.696], [-3.095, 7.252, -9.695], [3.137, 1.771, -9.668], [1.543, 4.493, -9.658], [-0.018, 1.793, -9.657], [0.028, 7.167, -9.638], [3.091, 7.178, -9.638], [6.227, 1.767, -9.636], [-1.561, 4.484, -9.63], [-3.105, 7.18, -7.818], [4.651, 4.476, -7.818], [3.127, 1.779, -7.782], [1.551, 4.498, -7.777], [-0.015, 1.785, -7.776], [-1.567, 4.49, -7.77], [3.119, 7.163, -7.763], [-0.002, 7.162, -7.761], [6.218, 1.798, -7.76], [1.557, 2.686, -7.196], [6.196, 5.387, -7.181], [1.557, 8.065, -7.165], [4.664, 2.686, -7.164], [-1.548, 8.064, -7.164], [3.105, 5.376, -7.162], [9.318, 0.0, -7.162], [-0.003, 5.379, -7.155], [7.762, 2.69, -7.154], [0.004, -0.002, -5.278], [-1.552, 2.692, -5.272], [-3.112, 5.382, -5.292], [3.103, -0.003, -5.279], [1.554, 2.688, -5.295], [-0.002, 5.376, -5.273], [6.213, -0.002, -5.277], [4.659, 2.692, -5.279], [3.108, 5.375, -5.278], [3.107, 7.171, -4.674], [6.212, 1.792, -4.673], [4.658, 4.482, -4.671], [-3.107, 7.172, -4.671], [0.003, 1.794, -4.676], [-1.557, 4.484, -4.673], [-0.0, 7.171, -4.673], [3.104, 1.793, -4.678], [1.553, 4.478, -4.676], [3.106, 7.173, -2.781], [6.212, 1.793, -2.781], [4.659, 4.483, -2.781], [-3.106, 7.173, -2.781], [0.0, 1.793, -2.781], [-1.553, 4.483, -2.781], [0.0, 7.173, -2.781], [3.106, 1.793, -2.781], [1.553, 4.483, -2.781], [0.0, 0.0, -2.193], [-1.553, 2.69, -2.193], [-3.106, 5.38, -2.193], [3.106, 0.0, -2.193], [1.553, 2.69, -2.193], [0.0, 5.38, -2.193], [6.212, 0.0, -2.193], [4.659, 2.69, -2.193], [3.106, 5.38, -2.193], [0.0, 0.0, -0.294], [-1.553, 2.69, -0.294], [-3.106, 5.38, -0.294], [3.106, 0.0, -0.294], [1.553, 2.69, -0.294], [0.0, 5.38, -0.294], [6.212, 0.0, -0.294], [4.659, 2.69, -0.294], [3.106, 5.38, -0.294], [3.106, 7.173, 0.294], [6.212, 1.793, 0.294], [4.659, 4.483, 0.294], [-3.106, 7.173, 0.294], [0.0, 1.793, 0.294], [-1.553, 4.483, 0.294], [0.0, 7.173, 0.294], [3.106, 1.793, 0.294], [1.553, 4.483, 0.294], [3.106, 7.173, 2.193], [6.212, 1.793, 2.193], [4.659, 4.483, 2.193], [-3.106, 7.173, 2.193], [0.0, 1.793, 2.193], [-1.553, 4.483, 2.193], [0.0, 7.173, 2.193], [3.106, 1.793, 2.193], [1.553, 4.483, 2.193], [0.0, 0.0, 2.781], [-1.553, 2.69, 2.781], [-3.106, 5.38, 2.781], [3.106, 0.0, 2.781], [1.553, 2.69, 2.781], [0.0, 5.38, 2.781], [6.212, 0.0, 2.781], [4.659, 2.69, 2.781], [3.106, 5.38, 2.781], [0.003, 0.003, 4.688], [-1.553, 2.69, 4.689], [-3.103, 5.381, 4.688], [3.106, 0.0, 4.694], [1.552, 2.686, 4.688], [-0.004, 5.381, 4.688], [6.209, 0.003, 4.688], [4.66, 2.687, 4.688], [3.106, 5.38, 4.686], [3.106, 7.179, 5.252], [6.214, 1.795, 5.269], [4.663, 4.481, 5.252], [-3.107, 7.173, 5.267], [-0.003, 1.795, 5.269], [-1.553, 4.481, 5.269], [0.0, 7.173, 5.267], [3.106, 1.794, 5.266], [1.548, 4.481, 5.252], [1.547, 4.481, 7.158], [3.106, 7.182, 7.158], [4.665, 4.481, 7.158], [-0.004, 1.798, 7.189], [3.106, 1.797, 7.188], [-1.553, 4.48, 7.189], [6.216, 1.798, 7.189], [-3.108, 7.173, 7.189], [0.002, 7.173, 7.189], [3.106, 5.381, 7.686], [1.548, 2.698, 7.739], [6.22, 0.003, 7.74], [9.309, 0.003, 7.74], [4.664, 2.699, 7.74], [0.003, 5.374, 7.74], [6.208, 5.374, 7.741], [3.106, 0.002, 7.742], [-1.553, 2.692, 7.777], [3.105, 5.38, 9.573], [1.545, 2.71, 9.675], [1.572, 8.068, 9.675], [4.664, 2.71, 9.676], [4.638, 8.068, 9.676], [0.012, 5.365, 9.676], [6.198, 5.366, 9.677], [3.105, 0.001, 9.682], [-1.554, 2.692, 9.727], [0.007, 7.169, 10.238], [3.105, 1.803, 10.238], [-3.116, 7.17, 10.238], [1.592, 4.507, 10.268], [3.104, 7.128, 10.269], [4.617, 4.508, 10.27], [0.015, 1.785, 10.306], [6.192, 1.785, 10.306], [-1.555, 4.505, 10.308], [0.738, 0.038, 12.496], [1.901, 2.061, 12.496], [5.464, 0.039, 12.498], [4.3, 2.06, 12.502], [-0.394, 6.031, 12.505], [-2.724, 6.03, 12.506], [1.943, 6.066, 12.528], [4.258, 6.066, 12.531], [3.102, 4.065, 12.531], [-0.391, 2.035, 12.793], [6.593, 2.036, 12.794], [-1.558, 4.056, 12.799], [3.101, 0.02, 13.782], [3.102, 8.056, 14.034], [0.8, 4.068, 14.041], [5.404, 4.068, 14.045], [0.762, 6.75, 14.608], [3.1, 2.697, 14.606], [-3.878, 6.75, 14.608], [-1.558, 2.707, 14.801], [0.794, 1.349, 15.229], [5.41, 1.348, 15.23], [-1.556, 5.423, 15.232], [3.102, 5.399, 15.224], [5.432, 5.4, 16.719], [7.761, 1.36, 16.813], [0.772, 5.4, 16.717], [3.102, 1.363, 16.724], [4.269, 7.416, 16.716], [6.593, 3.383, 16.816], [-0.393, 7.416, 16.725], [1.938, 3.379, 16.715], [-2.721, 7.417, 16.726], [-0.389, 3.383, 16.812], [1.936, 7.416, 16.716], [4.266, 3.38, 16.717], [-1.556, 5.404, 18.276], [0.778, 1.361, 18.277], [3.103, 5.398, 18.255], [5.426, 1.36, 18.275], [7.763, -0.003, 18.823], [5.41, 4.067, 18.83], [3.099, 0.022, 18.813], [0.793, 4.063, 18.823], [-3.888, 6.742, 19.373], [-1.556, 2.708, 19.387], [0.776, 6.742, 19.371], [3.102, 2.71, 19.373], [3.104, 6.742, 20.903], [5.432, 2.708, 20.896], [-1.556, 6.746, 20.893], [0.772, 2.713, 20.903], [6.597, 0.687, 20.883], [4.267, 4.727, 20.919], [1.935, 0.694, 20.908], [-0.386, 4.729, 20.884], [-0.394, 0.693, 20.903], [-2.719, 4.728, 20.897], [4.266, 0.692, 20.893], [1.941, 4.728, 20.902], [-3.895, 6.755, 22.416], [-1.559, 2.711, 22.44], [0.773, 6.743, 22.434], [3.088, 2.712, 22.417], [5.453, 1.347, 22.955], [3.084, 5.41, 22.992], [0.743, 1.383, 22.991], [-1.528, 5.39, 22.957], [7.754, 0.03, 23.599], [5.412, 4.067, 23.544], [3.096, 0.024, 23.613], [0.759, 4.054, 23.603]]}, "structure_relaxed_in_r2scan": {"lattice_angstrom": [[9.318, 0.0, 0.0], [-4.659, 8.069, 0.0], [1.175, 2.912, 39.208]], "species": ["Cu", "Cu", "Cu", "Cu", "Cu", "Cu", "Cu", "Cu", "Cu", "Cu", "Cu", "Cu", "Mg", "Mg", "Mg", "Cu", "Cu", "Cu", "Mg", "Mg", "Mg", "N", "N", "N", "N", "N", "N", "N", "N", "N", "Al", "Al", "Al", "Al", "Al", "Al", "Al", "Al", "Al", "N", "N", "N", "N", "N", "N", "N", "N", "N", "Al", "Al", "Al", "Al", "Al", "Al", "Al", "Al", "Al", "N", "N", "N", "N", "N", "N", "N", "N", "N", "Al", "Al", "Al", "Al", "Al", "Al", "Al", "Al", "Al", "N", "N", "N", "N", "N", "N", "N", "N", "N", "Al", "Al", "Al", "Al", "Al", "Al", "Al", "Al", "Al", "N", "N", "N", "N", "N", "N", "N", "N", "N", "Al", "Al", "Al", "Al", "Al", "Al", "Al", "Al", "Al", "N", "N", "N", "N", "N", "N", "N", "N", "N", "Al", "Al", "Al", "Al", "Al", "Al", "Al", "Al", "Al", "N", "N", "N", "N", "N", "N", "N", "N", "N", "Al", "Al", "Al", "Al", "Al", "Al", "Al", "Al", "Al", "N", "N", "N", "N", "N", "N", "N", "N", "N", "Al", "Al", "Al", "Al", "Al", "Al", "Al", "Al", "Al", "N", "N", "N", "N", "N", "N", "N", "N", "N", "Al", "Al", "Al", "Al", "Al", "Al", "Al", "Al", "Al", "Cu", "Cu", "Cu", "Cu", "Cu", "Cu", "Cu", "Cu", "Cu", "Cu", "Cu", "Cu", "Mg", "Mg", "Mg", "Mg", "Cu", "Cu", "Cu", "Cu", "Mg", "Mg", "Mg", "Mg", "Cu", "Cu", "Cu", "Cu", "Cu", "Cu", "Cu", "Cu", "Cu", "Cu", "Cu", "Cu", "Mg", "Mg", "Mg", "Mg", "Cu", "Cu", "Cu", "Cu", "Mg", "Mg", "Mg", "Mg", "Cu", "Cu", "Cu", "Cu", "Cu", "Cu", "Cu", "Cu", "Cu", "Cu", "Cu", "Cu", "Mg", "Mg", "Mg", "Mg", "Cu", "Cu", "Cu", "Cu", "Mg", "Mg", "Mg", "Mg"], "cartesian_positions_angstrom": [[5.329, 3.153, -14.244], [-1.607, 7.277, -14.245], [0.691, 3.2, -14.114], [4.241, 5.17, -14.101], [-3.898, 7.207, -14.094], [0.71, 7.226, -14.059], [6.531, 1.172, -14.052], [-0.468, 5.216, -14.053], [-1.634, 3.198, -14.046], [1.873, 1.162, -14.008], [3.047, 3.193, -14.004], [3.071, 7.205, -13.969], [1.964, 5.271, -12.416], [-0.474, 1.059, -12.412], [4.084, 1.235, -12.328], [1.734, 7.971, -12.033], [1.72, 2.6, -12.03], [-0.427, 3.858, -11.988], [-1.462, 6.375, -11.83], [6.185, 3.455, -11.825], [4.623, 6.301, -11.753], [6.177, 5.4, -10.405], [3.098, 5.409, -10.348], [4.63, 8.063, -10.346], [4.721, 2.658, -10.332], [-1.495, 8.032, -10.331], [-1.574, 2.727, -10.288], [-0.044, 5.377, -10.291], [6.218, -0.004, -10.124], [1.57, 2.679, -10.116], [4.597, 4.438, -9.694], [-3.098, 7.249, -9.692], [3.148, 1.768, -9.689], [1.544, 4.498, -9.673], [-0.018, 1.794, -9.671], [0.028, 7.167, -9.634], [3.093, 7.181, -9.638], [6.23, 1.77, -9.633], [-1.573, 4.494, -9.634], [-3.105, 7.18, -7.795], [4.652, 4.478, -7.796], [3.13, 1.779, -7.775], [1.551, 4.498, -7.768], [-0.014, 1.787, -7.766], [-1.57, 4.493, -7.755], [3.121, 7.164, -7.743], [0.0, 7.162, -7.739], [6.221, 1.797, -7.738], [1.561, 2.685, -7.212], [6.195, 5.389, -7.178], [1.559, 8.065, -7.169], [4.664, 2.686, -7.171], [-1.547, 8.066, -7.17], [3.105, 5.376, -7.167], [9.32, 0.002, -7.166], [-0.002, 5.378, -7.16], [7.764, 2.692, -7.16], [0.004, 0.0, -5.272], [-1.551, 2.693, -5.267], [-3.113, 5.383, -5.281], [3.104, -0.002, -5.273], [1.556, 2.688, -5.295], [-0.002, 5.376, -5.267], [6.214, -0.002, -5.269], [4.66, 2.693, -5.274], [3.107, 5.376, -5.272], [3.108, 7.172, -4.679], [6.213, 1.793, -4.679], [4.657, 4.482, -4.675], [-3.106, 7.174, -4.675], [0.006, 1.796, -4.682], [-1.556, 4.485, -4.677], [0.001, 7.172, -4.679], [3.104, 1.794, -4.683], [1.553, 4.477, -4.682], [3.106, 7.173, -2.781], [6.212, 1.793, -2.781], [4.659, 4.483, -2.781], [-3.106, 7.173, -2.781], [0.0, 1.793, -2.781], [-1.553, 4.483, -2.781], [0.0, 7.173, -2.781], [3.106, 1.793, -2.781], [1.553, 4.483, -2.781], [0.0, 0.0, -2.193], [-1.553, 2.69, -2.193], [-3.106, 5.38, -2.193], [3.106, 0.0, -2.193], [1.553, 2.69, -2.193], [0.0, 5.38, -2.193], [6.212, 0.0, -2.193], [4.659, 2.69, -2.193], [3.106, 5.38, -2.193], [0.0, 0.0, -0.294], [-1.553, 2.69, -0.294], [-3.106, 5.38, -0.294], [3.106, 0.0, -0.294], [1.553, 2.69, -0.294], [0.0, 5.38, -0.294], [6.212, 0.0, -0.294], [4.659, 2.69, -0.294], [3.106, 5.38, -0.294], [3.106, 7.173, 0.294], [6.212, 1.793, 0.294], [4.659, 4.483, 0.294], [-3.106, 7.173, 0.294], [0.0, 1.793, 0.294], [-1.553, 4.483, 0.294], [0.0, 7.173, 0.294], [3.106, 1.793, 0.294], [1.553, 4.483, 0.294], [3.106, 7.173, 2.193], [6.212, 1.793, 2.193], [4.659, 4.483, 2.193], [-3.106, 7.173, 2.193], [0.0, 1.793, 2.193], [-1.553, 4.483, 2.193], [0.0, 7.173, 2.193], [3.106, 1.793, 2.193], [1.553, 4.483, 2.193], [0.0, 0.0, 2.781], [-1.553, 2.69, 2.781], [-3.106, 5.38, 2.781], [3.106, 0.0, 2.781], [1.553, 2.69, 2.781], [0.0, 5.38, 2.781], [6.212, 0.0, 2.781], [4.659, 2.69, 2.781], [3.106, 5.38, 2.781], [0.004, 0.003, 4.679], [-1.551, 2.689, 4.68], [-3.101, 5.38, 4.679], [3.106, -0.0, 4.683], [1.552, 2.686, 4.679], [-0.003, 5.38, 4.678], [6.21, 0.003, 4.679], [4.661, 2.686, 4.679], [3.107, 5.379, 4.675], [3.107, 7.177, 5.258], [6.216, 1.795, 5.277], [4.664, 4.48, 5.258], [-3.105, 7.172, 5.274], [-0.002, 1.794, 5.28], [-1.552, 4.479, 5.277], [0.001, 7.172, 5.271], [3.107, 1.793, 5.273], [1.55, 4.48, 5.258], [1.55, 4.479, 7.146], [3.108, 7.178, 7.146], [4.666, 4.479, 7.146], [-0.003, 1.795, 7.185], [3.107, 1.795, 7.176], [-1.552, 4.475, 7.18], [6.22, 1.797, 7.18], [-3.107, 7.171, 7.177], [0.004, 7.171, 7.172], [3.108, 5.378, 7.708], [1.552, 2.698, 7.765], [6.221, -0.001, 7.757], [9.31, -0.003, 7.766], [4.664, 2.697, 7.762], [0.006, 5.372, 7.758], [6.209, 5.371, 7.763], [3.109, -0.001, 7.762], [-1.552, 2.689, 7.812], [3.111, 5.377, 9.577], [1.554, 2.713, 9.67], [1.573, 8.065, 9.657], [4.664, 2.708, 9.664], [4.64, 8.059, 9.671], [0.015, 5.366, 9.657], [6.199, 5.366, 9.665], [3.112, -0.003, 9.664], [-1.552, 2.69, 9.743], [0.014, 7.165, 10.266], [3.11, 1.797, 10.269], [-3.107, 7.169, 10.27], [1.592, 4.514, 10.286], [3.099, 7.125, 10.286], [4.624, 4.504, 10.294], [0.033, 1.776, 10.331], [6.181, 1.774, 10.326], [-1.55, 4.521, 10.327], [0.744, 0.038, 12.518], [1.904, 2.052, 12.518], [5.457, 0.037, 12.53], [4.3, 2.054, 12.527], [-0.397, 6.035, 12.536], [-2.72, 6.03, 12.532], [1.939, 6.067, 12.53], [4.259, 6.062, 12.542], [3.105, 4.063, 12.543], [-0.384, 2.03, 12.812], [6.587, 2.029, 12.813], [-1.556, 4.062, 12.816], [3.101, 0.019, 13.828], [3.105, 8.048, 14.045], [0.808, 4.068, 14.05], [5.402, 4.068, 14.054], [0.757, 6.751, 14.641], [3.099, 2.694, 14.636], [-3.877, 6.752, 14.637], [-1.56, 2.707, 14.812], [0.785, 1.354, 15.251], [5.402, 1.352, 15.251], [-1.564, 5.428, 15.252], [3.094, 5.402, 15.235], [5.426, 5.403, 16.753], [7.756, 1.364, 16.831], [0.768, 5.402, 16.747], [3.099, 1.364, 16.762], [4.264, 7.417, 16.743], [6.589, 3.384, 16.833], [-0.397, 7.418, 16.77], [1.934, 3.381, 16.743], [-2.724, 7.417, 16.762], [-0.395, 3.384, 16.829], [1.931, 7.418, 16.747], [4.26, 3.383, 16.753], [-1.555, 5.404, 18.309], [0.774, 1.363, 18.307], [3.099, 5.4, 18.285], [5.426, 1.358, 18.309], [7.757, -0.002, 18.851], [5.406, 4.068, 18.859], [3.091, 0.025, 18.85], [0.788, 4.067, 18.85], [-3.899, 6.747, 19.413], [-1.564, 2.712, 19.418], [0.771, 6.744, 19.415], [3.092, 2.718, 19.413], [3.101, 6.746, 20.949], [5.427, 2.71, 20.936], [-1.562, 6.748, 20.932], [0.765, 2.715, 20.94], [6.592, 0.688, 20.931], [4.263, 4.728, 20.965], [1.93, 0.696, 20.948], [-0.392, 4.732, 20.932], [-0.4, 0.696, 20.939], [-2.724, 4.729, 20.937], [4.26, 0.694, 20.931], [1.935, 4.727, 20.947], [-3.897, 6.761, 22.466], [-1.564, 2.713, 22.48], [0.766, 6.747, 22.484], [3.081, 2.71, 22.466], [5.443, 1.353, 23.011], [3.072, 5.415, 23.046], [0.733, 1.387, 23.039], [-1.541, 5.394, 23.013], [7.738, 0.041, 23.65], [5.395, 4.075, 23.599], [3.078, 0.032, 23.677], [0.741, 4.061, 23.654]]}}], "run_times": ["structure search with the learned potential PET-MAD, 2 runs (196 to 255 atoms): 1,351 to 1,595 s each on 16 vCPUs (AMD EPYC).", "r²SCAN relaxation in our DFT code, 2 runs (196 to 255 atoms): 327 to 355 s each on 16 vCPUs (AMD EPYC).", "r²SCAN single point in our DFT code (196 atoms): 1,629 s on 16 vCPUs (AMD EPYC).", "r²SCAN single point in our DFT code (255 atoms): 706 s on 16 vCPUs (AMD EPYC)."]}